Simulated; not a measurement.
{"formula": "Sr4PdAg3", "space_group": "Pmm2", "property": "orbital make-up of the electronic states", "method": {"name": "r²SCAN, with Löwdin's projections of the states", "program": "our DFT code", "known_error": "In our tests on 61 crystals, our DFT code and VASP agreed within 0.05 eV on a centre and 1 point on a share nine times in ten, but another choice of orbitals often changes a share by 10 to 60% of itself, and typically moves a centre by 0.1 eV, or by 0.3 for an early metal's d and 0.7 for a metal's p."}, "notes": ["Our DFT code projects the states on free atoms' orbitals, made orthogonal by Löwdin's method, and our own script averages over energy, so counts and shares are approximate.", "A shell's centre is the mean energy of the middle 80% of its filled states, over all its element's atoms, and its marks are the means around their 10% and 90% points. Its count includes its share of the bonds, so a formally empty shell has one too.", "Energies are from the Fermi level, and states are counted down to −12 eV. A shell may have gaps between its marks, so its centre is a mean and needn't be a level. Weight in a distant band can pull a mark far out, and the centre too.", "Densities of states are of both spins, and are converged to about 5%, except beside narrow peaks and in dips. Those at the Fermi level are averaged over about 0.1 eV, so beside a steep edge they take in its tail.", "The empty d shell of Sr is projected on for the shares, and not for the counts.", "The d shell of Sr is wide enough to take in part of the neighbours' states, so its weight at the Fermi level can be too high."], "caution": "Some of these results are doubtful; see the notes after them.", "structure": {"cell": {"a": 4.383, "b": 4.723, "c": 11.785}, "sites": [["Sr", "1a", 0, 0, 0], ["Sr", "1b", 0, 0.5, 0.2935], ["Sr", "1c", 0.5, 0, 0.5223], ["Sr", "1d", 0.5, 0.5, 0.788], ["Pd", "1a", 0, 0, 0.7217], ["Ag", "1b", 0, 0.5, 0.5851], ["Ag", "1c", 0.5, 0, 0.218], ["Ag", "1d", 0.5, 0.5, 0.0804]], "relaxed_in": "r²SCAN", "starting_structure": "a calculated one from the Alexandria database"}, "values": {"filled_shells": {"Pd 4d": {"electrons_per_atom": 9.7, "centre_eV": -2.51, "lower_mark_eV": -3.1, "upper_mark_eV": -2.1}, "Ag 4d": {"electrons_per_atom": 9.9, "centre_eV": -5.06, "lower_mark_eV": -5.6, "upper_mark_eV": -4.5}}, "states_at_the_fermi_level_per_eV_per_atom": 0.51, "mean_states_per_eV_per_atom_in_ranges_from_the_fermi_level": {"−1.5 to 0 eV": 0.36, "−0.3 to 0 eV": 0.45, "0 to 0.3 eV": 0.6, "0 to 1.5 eV": 0.8}, "shares_at_the_fermi_level_percent": {"Sr 4d": 55, "Pd 4d": 3, "Ag 4d": 2, "the rest": 40}, "states_at_the_fermi_level_per_eV_per_atom_of_its_element": {"Sr 4d": 0.56, "Pd 4d": 0.1, "Ag 4d": 0.025}}, "ground_state": {"method": "r²SCAN", "program": "our DFT code", "energy_above_hull_meV_per_atom": 6, "magnetic_order": "none"}, "notes_on_the_results": {"notes": ["Within 1.5 eV of the Fermi level the density of states, per eV and atom and averaged over about 0.1 eV, is highest (1.09) at +0.95 eV. Within 1.5 eV of the Fermi level it is lowest (0.16) at −0.90 eV.", "The rest of the states lies in shells that aren't named, such as most elements' outer s, or in no orbital, as between the atoms. At the Fermi level it is so large that the named shells are a poor description. Most metals' empty p shells aren't projected on, so their neighbours' counts and shares take in part of that weight."]}, "run_times": {"this_property": ["Our DFT code, r²SCAN single point with density of states, 2 runs (8 atoms, 192 k-points, 1,260-point k-mesh for the density of states): 46 to 53 s each on 16 vCPUs (AMD EPYC).", "Of these, the runs added for the analysis of the shells (methods run: r²SCAN) used 12 vCPU-minutes.", "Of these, the runs added for the analysis of the Fermi level (methods run: r²SCAN) used 14 vCPU-minutes.", "A calculation may also rest on runs that weren't added for it."]}}